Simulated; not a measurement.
{"formula": "NaAgBi2S4", "space_group": "I-4m2", "property": "refractive index and optical absorption", "method": {"name": "r²SCAN by independent particles, moved to HSE06's gap, without excitons, local fields, phonons or spin–orbit coupling", "program": "dft", "known_error": "In our test on PbTe, whose gap spin–orbit coupling nearly closes, this method falsely made it a solar cell of 28% efficiency."}, "notes": ["If p, d or f levels of Bi form a band edge, spin–orbit coupling mixes them, which can brighten a weak or forbidden transition, though not one that parity forbids.", "The onsets share the error of HSE06's gap. In our tests on 56 compounds of Tl, Pb or Bi, HSE06 without spin–orbit coupling missed the measured gap by 0.5 eV on average, and was usually too wide.", "Coordinates of k are in the reciprocal axes of the conventional cell.", "The remaining notes are on the crystal's structure and ground state.", "r²SCAN puts Cu's and Ag's filled d levels too high, so such a compound's gap is typically 0.6 to 1.1 eV too narrow, and can close.", "With spin–orbit coupling a gap in r²SCAN is usually too narrow, so it needn't be nearer the real one than the gap without."], "caution": "Some of these results are doubtful; see the notes after them.", "values": {"refractive_index_at_long_wavelengths": 3.96, "electronic_permittivity": 15.7, "refractive_index_at_589_nm": 4.18, "refractive_index_at_589_nm_by_polarisation": {"across c": 4.46, "along c": 3.75}, "birefringence_at_long_wavelengths": 0.933, "birefringence_at_589_nm": 0.714, "abbe_number": null, "onset_of_direct_absorption_at_1_per_μm_eV": 0.96, "onset_above_band_gap_eV": 0.03, "onset_of_direct_absorption_at_10_per_μm_eV": 1.35, "direct_absorption_at_589_nm_per_μm": 32, "efficiency_of_an_ideal_solar_cell_0.5_μm_thick_by_direct_absorption_percent": 29.8}, "structure": {"cell": {"a": 5.618, "c": 11.609}, "sites": [["Na", "2a", 0, 0, 0], ["Ag", "2c", 0, 0.5, 0.25], ["Bi", "2b", 0, 0, 0.5], ["Bi", "2d", 0, 0.5, 0.75], ["S", "4e", 0, 0, 0.2578], ["S", "4f", 0, 0.5, 0.5066]], "relaxed_in": "r²SCAN", "starting_structure": "a calculated one from the Alexandria database"}, "ground_state": {"method": "r²SCAN", "program": "dft", "energy_above_hull_meV_per_atom": 34, "magnetic_order": "none"}, "notes_on_the_results": {"notes": ["Spin–orbit coupling takes much of HSE06's gap, so this spectrum, which lacks it, may be far from the real one.", "Every transition is moved up by 0.42 eV, which makes the least direct gap 0.95 eV, as in HSE06. That is also its band gap, to within 0.02 eV.", "The transition across r²SCAN's least direct gap, at a point near k = (0.54, 0.46, 0), is weak: its Kane energy 2|p|²/m is 0.08 eV, as a mean over polarisations (0.01 across c and 0.21 along c). The first transition at that point whose mean Kane energy is 1 eV or more lies 0.34 eV higher.", "The polarisations' onsets lie close together: their spread, from where one reaches 1 per μm to where all do, is 0.01 eV.", "Up to 8 eV, the mean ε₂, smoothed by 0.1 eV, has peaks of 16 at 2.6 eV and 20 at 3.5 eV.", "Light of 589 nm lies above the direct gap, so the index there is the real part of a complex one, which we haven't tested and which can change fast with the wavelength. The mean index doesn't rise from 656 nm to 486, where it is 4.23 and 4.15, so it has no Abbe number.", "Sunlight (AM1.5G) offers 51.8 mA/cm² above the band gap of 0.93 eV, of which a film 500 nm thick on a mirror, with no reflection at its front, absorbs 50.5. With only the radiative loss of a perfect absorber with that gap, a film's efficiency would be 29.8%.", "Spin–orbit coupling, which is left out, narrows the least direct gap by 0.89 eV, and may move the onsets by as much. A solar cell's efficiency could be far from this one.", "Spin–orbit coupling may invert these bands, which would make this spectrum's edge false.", "The remaining notes are on the crystal's structure and ground state.", "Spin–orbit coupling takes the ground state's density of states at the Fermi level from 0.00 to 0.07 per eV per atom."]}, "run_times": {"this_property": ["HSE06 single point with band energies (8 atoms, 75 k-points, bands at 4 k-points): 17 s on 16 vCPUs (Intel Xeon).", "HSE06 single point (8 atoms, 75 k-points): 14 s on 16 vCPUs (Intel Xeon).", "r²SCAN single point with independent-particle optics (8 atoms, 200 k-points, 100-point k-mesh for the optics, 76 bands, k·p interpolation between the k-points): 44 s on 4 vCPUs (Intel Xeon).", "r²SCAN single point with independent-particle optics (8 atoms, 200 k-points, 1 k-point for the optics, 13 empty bands): 22 s on 4 vCPUs (Intel Xeon).", "Together these used 13 vCPU-minutes."]}}